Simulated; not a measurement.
{"formula": "AsTeO5", "space_group": "C2/c", "property": "electric field gradients and quadrupole couplings", "method": {"name": "r²SCAN", "program": "dft", "known_error": "In our tests on 74 crystals, 83 quadrupole couplings of various elements lay typically 10% from the measured ones, and within 25% four times in five, though small ones can be far off."}, "notes": ["The gradients are for atoms at rest. Vzz is the tensor's principal value of largest size. A coupling is the size of eQVzz/h, for the isotope's tabulated quadrupole moment Q (Stone, IAEA, INDC(NDS)-0833, 2021). A site's number counts its element's sites in the structure's order.", "Spin–orbit coupling is left out, which can move the gradients at and beside Te. In our tests it moved some heavy elements' by next to nothing, and Bi's in Bi₂Se₃ by over half."], "caution": "Some of these results are doubtful; see the notes after them.", "structure": {"cell": {"a": 7.009, "b": 8.656, "c": 7.442, "beta": 115.43}, "sites": [["As", "4e", 0, 0.3258, 0.25], ["Te", "4a", 0, 0, 0], ["O", "4e", 0, 0.9299, 0.25], ["O", "8f", 0.1024, 0.2159, 0.1236], ["O", "8f", 0.1892, 0.4384, 0.4198]], "relaxed_in": "r²SCAN", "starting_structure": "a calculated one from the Alexandria database"}, "values": {"sites": {"As": {"Vzz_1e21_V_per_m2": 1.39, "asymmetry": 0.3, "Vzz_axis": "at 79° to its shortest bond (to O)", "isotope": "75As", "quadrupole_coupling_size_MHz": 10.5, "highest_NQR_line_MHz": 5.31}, "Te": {"Vzz_1e21_V_per_m2": -14.4, "asymmetry": 0.73}, "O1": {"Vzz_1e21_V_per_m2": 19.8, "asymmetry": 0.09, "isotope": "17O", "quadrupole_coupling_size_MHz": 12.3, "highest_NQR_line_MHz": 3.68}, "O2": {"Vzz_1e21_V_per_m2": 15.1, "asymmetry": 0.5, "isotope": "17O", "quadrupole_coupling_size_MHz": 9.34, "highest_NQR_line_MHz": 2.68}, "O3": {"Vzz_1e21_V_per_m2": 15.2, "asymmetry": 0.4, "isotope": "17O", "quadrupole_coupling_size_MHz": 9.44, "highest_NQR_line_MHz": 2.75}}}, "ground_state": {"method": "r²SCAN", "program": "dft", "energy_above_hull_meV_per_atom": 85, "magnetic_order": "none"}, "notes_on_the_results": {"notes": ["By Löwdin's projections, As's p orbital along the axis of Vzz holds 0.63 electrons, and the two across it 0.66 each on average. These counts move charge from anions to cations, so they compare only between sites with like neighbours, and to about 0.03 electron. In our tests an imbalance of under 0.2 electron followed the gradient poorly.", "At Te, O1, O2 and O3, a coarser mesh of k-points may change the gradient by up to a quarter, or by 0.04 × 10²¹ V/m² where it is small.", "The remaining notes are on the crystal's structure and ground state.", "By the formula's charges, its Te has a partly filled s shell, so in the real crystal those ions may split into two valences and open a gap. In our tests BaBiO₃, SrBiO₃ and BiO₂ were metals with one Bi site, but had gaps in lower forms with two."]}, "run_times": {"this_property": ["r²SCAN single point with electric field gradients, 2 runs (14 atoms): 11 s (504 k-points) and 25 s (1,008 k-points) on 16 vCPUs (AMD EPYC).", "r²SCAN single point (14 atoms, 504 k-points): 19 s on 16 vCPUs (AMD EPYC).", "Together these used 15 vCPU-minutes."]}}